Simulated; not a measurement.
{"material": "In(101) on ZrO₂(100) (polar orthorhombic hafnia structure)", "family": "metal films on oxides and halides", "design": {"metal": "In(101)", "substrate": "o-ZrO2(100)"}, "interface": "In(101) on ZrO₂(100) (polar orthorhombic hafnia structure)", "metal_structure": "body-centred tetragonal", "model": "A clean film on a clean face, at 0 K. It is strained to a common cell with at least six of its atoms to a layer, and never to a smaller one or a multiple of that, even where the two lattices match, so it usually meets the face at many different sites. The work of adhesion is the work to part them, or twice the metal's surface energy if that is less. The contact angle follows from it by the Young–Dupré equation.", "method": "r²SCAN+rVV10 with PAW at 450 eV, in the DFT code. The learned potential PET-MAD searched for the face's reconstruction and the film's placing, and DFT relaxed the lowest that it found, with the ceramic's lower half held and the film's outer layers rigid. There is no dipole correction. Each material's crystal and surface energy, and an insulator's band edges, were calculated once beforehand, and aren't among this design's timed runs.", "check_against_measurements": {"summary": "The work of adhesion was compared with published wetting, mostly read at second hand (Harding 1970, Ogino 1973, Li 1992, Gladkikh 2015, and others). Nearly all is of liquid drops, whose works were divided by 0.78, the median ratio of the liquids' measured tensions to the calculated surface energies. On 46 pairs, changes were 0.73 J/m² off, against 0.84 for predicting none, but changes of substrate alone were no better than predicting none, and Fe, Co and Ni on silica came out about 1 J/m² too low. So the least change is supported only for a change of metal. A single contact angle, fitted to all pairs, does better, at 0.60. Pairs that reacted in the laboratory were left out, though some are allowed here, such as Ti on MgO. The angle was not scored, and the height and the barrier are unchecked. Three pairs that were found later, on Y₂O₃ and BaTiO₃, were missed by 0.4 to 0.6 J/m², and leave those figures nearly as they are. Only 16 of the listed crystals were compared, so the rest are unchecked, as are films of Sb, Bi and compounds.", "properties": {"work of adhesion": {"bar": "missed, with an error in a change of 0.73 J/m² where at most 0.45 was allowed, and 73% of signs right where 80% were needed", "least_change_taken_as_resolved": "0.8 J/m²"}}, "failed": {"a work of adhesion's change between two substrates": "an error in a change of 0.68 J/m², against a bar of 0.45 and 0.60 for predicting no change"}}, "known_limit": "The work to part is the strained film's, while the metal's surface energy is the unstrained one. The contact angle, the cap on the work of adhesion and any interface energy therefore mix the two, and may be biased where the strain changes the film's area by over 5%, as it does in this cell. The size of that bias wasn't calculated.", "work_of_adhesion_J_per_m2": 0.51, "work_to_part_J_per_m2": 0.51, "work_to_part_before_sides_relax_J_per_m2": 0.73, "work_to_part_by_PET_MAD_J_per_m2": 0.42, "given_back_as_sides_relax_J_per_m2": {"film": 0.04, "ceramic": 0.17}, "contact_angle_degrees": 90, "metal_surface_energy_J_per_m2": 0.52, "ceramic_surface_energy_mean_of_both_faces_J_per_m2": 1.82, "first_layer_above_highest_ceramic_atom_angstrom": 2.28, "first_layer_to_nearest_ceramic_atom": {"In–O": {"least_angstrom": 2.31, "mean_angstrom": 2.85, "film_atoms": 15, "film_atoms_near_the_least": 5, "near_means_within_angstrom": 0.35}, "In–Zr": {"least_angstrom": 3.23, "mean_angstrom": 3.66, "film_atoms": 15, "film_atoms_near_the_least": 4, "near_means_within_angstrom": 0.35}}, "in_the_top_angstrom_of_a_cell_of_the_bare_face": "2 O and 1 Zr", "area_angstrom2": 128.7, "film_principal_strains": [-0.0293, -0.0697], "angle_as_laid_between_film_shortest_in_plane_bond_and_face_shortest_repeat_degrees": 40.7, "k_mesh": [2, 2, 1], "electron_barrier_with_HSE06_edges_eV": 1.33, "ceramic_HSE06_gap_on_its_mesh_eV": 5.52, "barrier_range_over_the_middle_atoms_eV": 0.26, "barrier_definition": "The bulk's HSE06 conduction edge, lined up on the electrostatic potential at the slab's middle atoms, less the slab's r²SCAN+rVV10 Fermi level. The range is the span of those atoms' line-ups. That span is between single sites of a thin, relaxed slab, and isn't the mean's error. In 173 test designs the innermost atoms alone moved the mean by at most about 0.25 eV.", "bulk_HSE06_and_r2SCAN_edges_seconds_on_16_CPUs": 137, "crystals": ["ZrO₂ is indexed in Pca21, with a = 5.271 Å, b = 5.061 Å, c = 5.084 Å, as DFT relaxed it. It started from the Materials Project's entry mp-556605, which PET-MAD relaxed first."], "structure_relaxed_by_PET_MAD": {"cell_angstrom": [[-10.123, 5.084, 0.0], [-5.061, -10.169, 0.0], [0.0, 0.0, 32.579]], "elements": ["O", "O", "O", "O", "O", "O", "O", "O", "O", "O", "Zr", "Zr", "Zr", "Zr", "Zr", "Zr", "Zr", "Zr", "Zr", "Zr", "O", "O", "O", "O", "O", "O", "O", "O", "O", "O", "O", "O", "O", "O", "O", "O", "O", "O", "O", "O", "Zr", "Zr", "Zr", "Zr", "Zr", "Zr", "Zr", "Zr", "Zr", "Zr", "O", "O", "O", "O", "O", "O", "O", "O", "O", "O", "O", "O", "O", "O", "O", "O", "O", "O", "O", "O", "Zr", "Zr", "Zr", "Zr", "Zr", "Zr", "Zr", "Zr", "Zr", "Zr", "O", "O", "O", "O", "O", "O", "O", "O", "O", "O", "O", "O", "O", "O", "O", "O", "O", "O", "O", "O", "Zr", "Zr", "Zr", "Zr", "Zr", "Zr", "Zr", "Zr", "Zr", "Zr", "O", "O", "O", "O", "O", "O", "O", "O", "O", "O", "In", "In", "In", "In", "In", "In", "In", "In", "In", "In", "In", "In", "In", "In", "In", "In", "In", "In", "In", "In", "In", "In", "In", "In", "In", "In", "In", "In", "In", "In", "In", "In", "In", "In", "In", "In", "In", "In", "In", "In", "In", "In", "In", "In", "In", "In", "In", "In", "In", "In", "In", "In", "In", "In", "In", "In", "In", "In", "In", "In"], "positions_angstrom": [[-5.031, -3.797, 5.5], [-5.031, 1.287, 5.5], [-10.093, 1.287, 5.5], [-5.031, -8.882, 5.5], [-10.093, -3.797, 5.5], [-7.622, -1.082, 5.714], [-12.684, -6.166, 5.714], [-2.561, -1.082, 5.714], [-7.622, -6.166, 5.714], [-12.684, -1.082, 5.714], [-8.908, -2.521, 6.45], [-8.908, 2.564, 6.45], [-3.847, -2.521, 6.45], [-8.908, -7.605, 6.45], [-3.847, -7.605, 6.45], [-6.284, 0.098, 6.616], [-11.346, -4.986, 6.616], [-1.223, 0.098, 6.616], [-6.284, -4.986, 6.616], [-11.346, 0.098, 6.616], [-7.37, -3.423, 7.29], [-7.37, 1.661, 7.29], [-2.308, -3.423, 7.29], [-7.37, -8.507, 7.29], [-12.431, -3.423, 7.29], [-10.01, -1.228, 7.591], [-10.01, 3.856, 7.591], [-4.948, -1.228, 7.591], [-10.01, -6.312, 7.591], [-4.948, -6.312, 7.591], [-10.007, -3.762, 8.09], [-10.007, 1.322, 8.09], [-4.946, -3.762, 8.09], [-4.946, 1.322, 8.09], [-4.946, -8.846, 8.09], [-7.329, -0.784, 8.458], [-12.39, -5.869, 8.458], [-2.267, -0.784, 8.458], [-7.329, -5.869, 8.458], [-12.39, -0.784, 8.458], [-6.279, -2.502, 9.055], [-6.279, 2.582, 9.055], [-11.341, 2.582, 9.055], [-6.279, -7.587, 9.055], [-11.341, -2.502, 9.055], [-8.959, 0.035, 9.337], [-14.02, -5.05, 9.337], [-3.898, 0.035, 9.337], [-8.959, -5.05, 9.337], [-3.898, -5.05, 9.337], [-7.946, -3.253, 9.902], [-7.946, 1.831, 9.902], [-2.884, -3.253, 9.902], [-7.946, -8.337, 9.902], [-13.007, -3.253, 9.902], [-5.254, -1.271, 10.425], [-10.316, -6.355, 10.425], [-10.316, 3.814, 10.425], [-5.254, -6.355, 10.425], [-10.316, -1.271, 10.425], [-5.254, -3.813, 10.615], [-5.254, 1.271, 10.615], [-10.316, 1.271, 10.615], [-5.254, -8.897, 10.615], [-10.316, -3.813, 10.615], [-7.928, -0.753, 11.145], [-12.987, -5.843, 11.134], [-2.867, -0.762, 11.137], [-7.925, -5.836, 11.139], [-2.864, -5.837, 11.146], [-8.943, -2.526, 11.656], [-8.931, 2.557, 11.654], [-3.888, -2.521, 11.656], [-8.943, -7.611, 11.653], [-3.894, -7.609, 11.653], [-6.257, 0.007, 11.957], [-11.316, -5.075, 11.94], [-1.193, 0.002, 11.943], [-6.26, -5.074, 11.957], [-11.324, 0.011, 11.952], [-7.32, -3.353, 12.602], [-7.347, 1.702, 12.624], [-2.265, -3.356, 12.611], [-7.357, -8.477, 12.604], [-12.409, -3.37, 12.601], [-10.021, -1.264, 12.978], [-10.014, 3.806, 12.97], [-4.957, -1.274, 12.98], [-10.022, -6.352, 12.963], [-4.951, -6.347, 12.977], [-10.015, -3.817, 13.438], [-10.006, 1.255, 13.479], [-4.947, -3.833, 13.502], [-4.952, 1.278, 13.443], [-4.958, -8.906, 13.438], [-7.373, -0.906, 13.79], [-12.435, -5.989, 13.753], [-2.29, -0.893, 13.766], [-7.381, -5.988, 13.764], [-12.44, -0.886, 13.803], [-6.324, -2.526, 14.38], [-6.281, 2.61, 14.368], [-1.246, -2.504, 14.335], [-6.331, -7.596, 14.367], [-11.398, -2.519, 14.348], [-8.935, -0.056, 14.594], [-13.966, -5.081, 14.562], [-3.832, 0.019, 14.563], [-8.934, -5.105, 14.584], [-3.914, -5.169, 14.632], [-7.651, -3.654, 15.333], [-7.618, 1.404, 15.409], [-2.563, -3.632, 15.395], [-7.655, -8.746, 15.356], [-12.718, -3.666, 15.332], [-5.033, -1.273, 15.587], [-10.123, -6.406, 15.542], [-10.069, 3.734, 15.564], [-5.075, -6.48, 15.555], [-10.092, -1.378, 15.574], [-13.097, -1.184, 18.421], [-16.715, -2.21, 18.444], [-17.445, -5.346, 18.681], [-17.818, -8.444, 17.732], [-18.708, 0.285, 18.59], [-19.663, -3.111, 18.483], [-20.146, -6.347, 17.866], [-20.74, -9.428, 18.258], [-20.524, 2.712, 17.801], [-21.706, -0.512, 18.428], [-22.557, -3.565, 17.772], [-22.882, -6.6, 18.759], [-14.165, -3.906, 18.619], [-14.891, -6.681, 17.849], [-25.317, -4.487, 18.808], [-12.508, -2.329, 21.322], [-15.622, -3.328, 21.395], [-16.244, -6.409, 21.356], [-16.968, -9.424, 21.356], [-17.962, -1.326, 21.384], [-18.666, -4.374, 21.372], [-19.306, -7.43, 21.318], [-14.875, -0.328, 21.19], [-20.312, 0.725, 21.338], [-21.004, -2.304, 21.274], [-21.651, -5.355, 21.359], [-17.21, 1.694, 21.289], [-23.37, -0.266, 21.332], [-23.974, -3.29, 21.361], [-24.704, -6.423, 21.399], [-12.528, -2.295, 24.38], [-15.565, -3.312, 24.38], [-16.239, -6.363, 24.38], [-16.914, -9.413, 24.38], [-17.927, -1.278, 24.38], [-18.601, -4.329, 24.38], [-19.276, -7.38, 24.38], [-19.951, -10.43, 24.38], [-20.288, 0.755, 24.38], [-20.963, -2.295, 24.38], [-21.638, -5.346, 24.38], [-22.313, -8.396, 24.38], [-23.325, -0.262, 24.38], [-24.0, -3.312, 24.38], [-24.675, -6.363, 24.38], [-14.448, -2.088, 27.079], [-17.484, -3.105, 27.079], [-18.159, -6.155, 27.079], [-18.834, -9.206, 27.079], [-19.846, -1.071, 27.079], [-20.521, -4.122, 27.079], [-21.196, -7.172, 27.079], [-16.81, -0.054, 27.079], [-22.208, 0.963, 27.079], [-22.883, -2.088, 27.079], [-23.558, -5.138, 27.079], [-24.233, -8.189, 27.079], [-15.122, -5.138, 27.079], [-15.797, -8.189, 27.079], [-26.595, -6.155, 27.079]]}, "structure_relaxed_by_DFT": {"cell_angstrom": [[-10.123, 5.084, 0.0], [-5.061, -10.169, 0.0], [0.0, 0.0, 32.579]], "elements": ["O", "O", "O", "O", "O", "O", "O", "O", "O", "O", "Zr", "Zr", "Zr", "Zr", "Zr", "Zr", "Zr", "Zr", "Zr", "Zr", "O", "O", "O", "O", "O", "O", "O", "O", "O", "O", "O", "O", "O", "O", "O", "O", "O", "O", "O", "O", "Zr", "Zr", "Zr", "Zr", "Zr", "Zr", "Zr", "Zr", "Zr", "Zr", "O", "O", "O", "O", "O", "O", "O", "O", "O", "O", "O", "O", "O", "O", "O", "O", "O", "O", "O", "O", "Zr", "Zr", "Zr", "Zr", "Zr", "Zr", "Zr", "Zr", "Zr", "Zr", "O", "O", "O", "O", "O", "O", "O", "O", "O", "O", "O", "O", "O", "O", "O", "O", "O", "O", "O", "O", "Zr", "Zr", "Zr", "Zr", "Zr", "Zr", "Zr", "Zr", "Zr", "Zr", "O", "O", "O", "O", "O", "O", "O", "O", "O", "O", "In", "In", "In", "In", "In", "In", "In", "In", "In", "In", "In", "In", "In", "In", "In", "In", "In", "In", "In", "In", "In", "In", "In", "In", "In", "In", "In", "In", "In", "In", "In", "In", "In", "In", "In", "In", "In", "In", "In", "In", "In", "In", "In", "In", "In", "In", "In", "In", "In", "In", "In", "In", "In", "In", "In", "In", "In", "In", "In", "In"], "positions_angstrom": [[-5.031, -3.797, 5.5], [-5.031, 1.287, 5.5], [-10.093, 1.287, 5.5], [-5.031, -8.882, 5.5], [-10.093, -3.797, 5.5], [-7.622, -1.082, 5.714], [-12.684, -6.166, 5.714], [-2.561, -1.082, 5.714], [-7.622, -6.166, 5.714], [-12.684, -1.082, 5.714], [-8.908, -2.521, 6.45], [-8.908, 2.564, 6.45], [-3.847, -2.521, 6.45], [-8.908, -7.605, 6.45], [-3.847, -7.605, 6.45], [-6.284, 0.098, 6.616], [-11.346, -4.986, 6.616], [-1.223, 0.098, 6.616], [-6.284, -4.986, 6.616], [-11.346, 0.098, 6.616], [-7.37, -3.423, 7.29], [-7.37, 1.661, 7.29], [-2.308, -3.423, 7.29], [-7.37, -8.507, 7.29], [-12.431, -3.423, 7.29], [-10.01, -1.228, 7.591], [-10.01, 3.856, 7.591], [-4.948, -1.228, 7.591], [-10.01, -6.312, 7.591], [-4.948, -6.312, 7.591], [-10.007, -3.762, 8.09], [-10.007, 1.322, 8.09], [-4.946, -3.762, 8.09], [-4.946, 1.322, 8.09], [-4.946, -8.846, 8.09], [-7.329, -0.784, 8.458], [-12.39, -5.869, 8.458], [-2.267, -0.784, 8.458], [-7.329, -5.869, 8.458], [-12.39, -0.784, 8.458], [-6.279, -2.502, 9.055], [-6.279, 2.582, 9.055], [-11.341, 2.582, 9.055], [-6.279, -7.587, 9.055], [-11.341, -2.502, 9.055], [-8.959, 0.035, 9.337], [-14.02, -5.05, 9.337], [-3.898, 0.035, 9.337], [-8.959, -5.05, 9.337], [-3.898, -5.05, 9.337], [-7.946, -3.253, 9.902], [-7.946, 1.831, 9.902], [-2.884, -3.253, 9.902], [-7.946, -8.337, 9.902], [-13.007, -3.253, 9.902], [-5.254, -1.271, 10.425], [-10.316, -6.355, 10.425], [-10.316, 3.814, 10.425], [-5.254, -6.355, 10.425], [-10.316, -1.271, 10.425], [-5.254, -3.813, 10.615], [-5.254, 1.271, 10.615], [-10.316, 1.271, 10.615], [-5.254, -8.897, 10.615], [-10.316, -3.813, 10.615], [-7.927, -0.746, 11.107], [-12.987, -5.822, 11.115], [-2.871, -0.745, 11.114], [-7.934, -5.813, 11.12], [-2.883, -5.811, 11.122], [-8.942, -2.524, 11.703], [-8.971, 2.568, 11.685], [-3.894, -2.533, 11.688], [-8.982, -7.586, 11.685], [-3.895, -7.595, 11.708], [-6.256, -0.008, 11.981], [-11.348, -5.018, 11.986], [-1.209, 0.032, 11.967], [-6.282, -5.052, 11.996], [-11.341, 0.012, 11.988], [-7.266, -3.297, 12.551], [-7.397, 1.667, 12.63], [-2.247, -3.306, 12.555], [-7.345, -8.408, 12.555], [-12.346, -3.266, 12.549], [-9.985, -1.234, 12.956], [-10.004, 3.863, 12.943], [-4.888, -1.246, 12.969], [-10.034, -6.306, 12.947], [-4.957, -6.328, 12.972], [-9.996, -3.775, 13.436], [-10.001, 1.32, 13.343], [-4.901, -3.828, 13.466], [-4.944, 1.304, 13.379], [-4.969, -8.893, 13.423], [-7.285, -0.891, 13.726], [-12.447, -5.935, 13.758], [-2.249, -0.818, 13.786], [-7.385, -5.882, 13.796], [-12.411, -0.81, 13.799], [-6.231, -2.507, 14.414], [-6.262, 2.652, 14.351], [-1.231, -2.481, 14.328], [-6.35, -7.548, 14.341], [-11.298, -2.416, 14.44], [-8.797, 0.124, 14.466], [-13.994, -5.065, 14.625], [-3.835, 0.056, 14.568], [-8.962, -5.019, 14.699], [-3.902, -5.15, 14.705], [-7.708, -3.476, 15.259], [-7.506, 1.425, 15.394], [-2.536, -3.589, 15.344], [-7.724, -8.633, 15.305], [-12.785, -3.535, 15.172], [-5.03, -1.206, 15.572], [-10.132, -6.473, 15.532], [-9.969, 3.52, 15.514], [-5.083, -6.567, 15.55], [-10.06, -0.953, 15.513], [-12.991, -1.383, 17.911], [-16.143, -2.211, 18.062], [-17.048, -5.233, 17.953], [-17.638, -8.481, 17.687], [-18.424, -0.296, 18.018], [-19.394, -3.202, 17.971], [-19.997, -6.302, 17.872], [-20.571, -9.36, 17.492], [-20.674, 1.56, 17.382], [-21.779, -1.156, 18.102], [-22.439, -4.144, 17.807], [-22.915, -7.319, 18.058], [-13.925, -4.265, 17.855], [-14.76, -7.297, 17.797], [-25.309, -5.451, 17.806], [-12.602, -2.083, 20.88], [-15.672, -3.047, 20.951], [-16.301, -6.161, 20.811], [-16.98, -9.215, 20.808], [-18.068, -1.044, 20.93], [-18.654, -4.133, 20.846], [-19.334, -7.201, 20.874], [-14.939, -0.059, 20.458], [-20.404, 0.989, 20.487], [-21.06, -2.063, 20.933], [-21.698, -5.139, 20.81], [-17.27, 1.941, 20.907], [-23.46, -0.009, 20.827], [-24.073, -3.098, 20.87], [-24.754, -6.182, 20.849], [-12.476, -2.265, 23.875], [-15.512, -3.282, 23.875], [-16.187, -6.333, 23.875], [-16.862, -9.384, 23.875], [-17.874, -1.248, 23.875], [-18.549, -4.299, 23.875], [-19.224, -7.35, 23.875], [-19.899, -10.4, 23.875], [-20.236, 0.785, 23.875], [-20.911, -2.265, 23.875], [-21.586, -5.316, 23.875], [-22.261, -8.367, 23.875], [-23.273, -0.232, 23.875], [-23.948, -3.282, 23.875], [-24.623, -6.333, 23.875], [-14.395, -2.058, 26.574], [-17.432, -3.075, 26.574], [-18.107, -6.126, 26.574], [-18.782, -9.176, 26.574], [-19.794, -1.041, 26.574], [-20.469, -4.092, 26.574], [-21.144, -7.142, 26.574], [-16.757, -0.024, 26.574], [-22.156, 0.992, 26.574], [-22.831, -2.058, 26.574], [-23.506, -5.109, 26.574], [-24.181, -8.159, 26.574], [-15.07, -5.109, 26.574], [-15.745, -8.159, 26.574], [-26.542, -6.126, 26.574]]}, "run_times": ["search of a film's placings with PET-MAD (180 atoms): 243 s on 16 vCPUs (AMD EPYC).", "r²SCAN+rVV10 relaxation of a slab, 5 runs (60 to 180 atoms): 37 to 2,363 s each on 16 vCPUs (AMD EPYC, Intel Xeon).", "r²SCAN+rVV10 levels of a slab (180 atoms): 156 s on 16 vCPUs (AMD EPYC)."]}